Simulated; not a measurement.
{"formula": "ZnInPS", "space_group": "R3m", "property": "point defect", "of": {"defect": "N on S's site"}, "method": {"name": "r²SCAN supercell at one k-point, searched from several starting structures in PBEsol, corrected for its size, and set against HSE06's band edges", "program": "VASP 6.6.1, with our DFT code for the band edges and the permittivity, and pydefect 0.10.1 for the correction", "known_error": "Twenty-four acceptors' levels were 0.26 eV from measured ones on average, and mostly too deep; formation energies were 0.5 eV off for Schottky and Frenkel pairs, nearly all in halides, and a like calculation of neutral oxygen vacancies was 0.8 eV off."}, "notes": ["Charges from +1 to −1 were calculated, in a supercell of 48 atoms whose images lie 10.6 Å apart. There, at one mean-value k-point, away from Γ, VASP relaxed ten defect structures with PBEsol, and then, with r²SCAN, the best at each charge that the defect held. A relaxation stops, often at its first step in the second functional, once it is predicted to gain under 4 meV more in the first or 8 meV in the second, and that gain is counted. One that runs out of steps may have up to 50 meV left. The size correction (after Kumagai and Oba) uses a static permittivity of 10.3 to 11.5 by axis.", "Only the nearest neighbours are listed, so longer bonds may be left out.", "The remaining notes are on the crystal's structure and ground state.", "The gap in r²SCAN is typically 20 to 30% too narrow, by our tests."], "caution": "Some of these results are doubtful; see the notes after them.", "structure": {"cell": {"a": 4.033, "c": 19.538}, "sites": [["Zn", "3a", 0, 0, 0], ["In", "3a", 0, 0, 0.4977], ["P", "3a", 0, 0, 0.1196], ["S", "3a", 0, 0, 0.6279]], "relaxed_in": "r²SCAN", "starting_structure": "a calculated one from the Alexandria database"}, "values": {"host_band_gap_eV": 1.69, "stable_charges": [0, -1], "transition_levels": [{"charges": "0/-1", "above_valence_band_eV": 0.05, "below_conduction_band_eV": 1.64, "kind": "shallow acceptor"}], "formation_energy_with_fermi_level_at_valence_band_top_eV": {"0": 2.41, "-1": 2.46}, "formation_energy_with_fermi_level_in_mid_gap_eV": 1.62, "growth_for_these_energies": {"favours_the_defect": "most", "chemical_potentials_from_elements_at_0_K_eV": {"N": -1.03, "S": -1.96}, "in_equilibrium_with": ["the phases into which the crystal would decompose, in its place", "N₂ gas at 1000 K and 1 bar", "elemental Zn", "solid ZnS from the Materials Project"]}}, "ground_state": {"method": "r²SCAN", "program": "our DFT code", "energy_above_hull_meV_per_atom": 67, "magnetic_order": "none"}, "notes_on_the_results": {"notes": ["Aligned by the mean electrostatic potential, HSE06's valence-band top lies 0.27 eV below r²SCAN's, and its conduction-band bottom 0.18 eV above r²SCAN's, whose gap is 1.24 eV with the supercell's settings. Unless it is said below, a deep level stays put while those edges move, so its depth changes by that edge's shift.", "The level (0/−1) is shallow: no deeper state of its hole was found by a search that began in PBEsol, and a hydrogen-like model with a calculated band mass of 0.48 free-electron masses binds it by roughly 0.054 eV.", "At a charge of −1, it has 3 Zn at 2.02 Å and 1 In at 2.18 Å, where S had 3 Zn at 2.45 Å and 1 In at 2.54 Å.", "These energies put the crystal 67 meV per atom above its competing phases of other formulas, so it is taken as level with them, which narrows the chemical potentials' range or fixes them.", "With the Fermi level at the valence-band top, the formation energy is 3.28 eV at a charge of +1. By these runs that charge is never stable, and in a larger cell the defect may not keep it.", "N₂ is taken as no richer than at 1000 K and 1 bar, and all else is at 0 K. No growth is in equilibrium with so unstable a crystal. Its own atoms' chemical potentials are on average 0.07 eV higher than those that are used, and one element's may be many times that, which would shift the formation energies, but not the levels."]}, "run_times": {"this_property": ["Our DFT code, r²SCAN single point (4 atoms, 108 k-points): 3 s on 4 vCPUs (AMD EPYC).", "Our DFT code, HSE06 single point (4 atoms, 196 k-points): 11 s on 16 vCPUs (AMD EPYC).", "Our DFT code, r²SCAN single point with band energies (4 atoms, 196 k-points, bands at 4 k-points): 3 s on 4 vCPUs (AMD EPYC).", "Our DFT code, r²SCAN DFPT Γ-point phonons, permittivity and Born charges with their ground state (4 atoms, 256 k-points, 864-point k-mesh for the density and further k-points of its own for the field's response): 21 s on 16 vCPUs (AMD EPYC).", "pydefect, finite-size charge corrections, 9 runs: 1 to 4 s each on 4 vCPUs (AMD EPYC), summing to 22 s.", "Its runs, timed or not, include those on the perfect crystal, and any on an element, but not those behind its hull of competing phases."]}}